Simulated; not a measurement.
{"formula": "Na2SrP2S6·8H2O", "space_group": "C2/c", "property": "relaxed structure and formation energy", "method": {"name": "r²SCAN+rVV10", "program": "dft", "known_error": "On layered crystals in our tests, it missed measured formation enthalpies by 0.08 eV per atom and volumes by 1.9% on average. Its competing phases and elements may have used any of our builds. Put on one zero, their energies agreed within 0.13 meV per atom in nine of ten, but about one magnetic run in fifty ended in another state."}, "notes": ["The hull is built from a list of measured and predicted phases of these elements, in the same method. Most of those were relaxed by a learned potential and then loosely by DFT, which in a few left the potential's cell as it was.", "The formation energy leaves out zero-point energy, which matters with so much hydrogen.", "A label such as Na1 counts that element's sites, in the structure's order.", "Our list of phases has no other structure of this formula, so none was compared.", "The gap in r²SCAN+rVV10 is typically 20 to 30% too narrow, by our tests."], "structure": {"cell": {"a": 14.652, "b": 9.267, "c": 14.115, "beta": 115.15}, "sites": [["Na", "4c", 0.25, 0.25, 0], ["Na", "4e", 0, 0.1785, 0.25], ["Sr", "4e", 0, 0.7444, 0.25], ["H", "8f", 0.0512, 0.0108, 0.9212], ["H", "8f", 0.042, 0.3117, 0.9801], ["H", "8f", 0.0654, 0.0259, 0.6249], ["H", "8f", 0.0892, 0.4417, 0.9501], ["H", "8f", 0.1408, 0.4469, 0.6944], ["H", "8f", 0.1488, 0.4867, 0.2959], ["H", "8f", 0.2043, 0.069, 0.8291], ["H", "8f", 0.2227, 0.2146, 0.7841], ["P", "8f", 0.201, 0.2371, 0.5431], ["O", "8f", 0.0088, 0.0303, 0.6444], ["O", "8f", 0.0865, 0.3352, 0.9463], ["O", "8f", 0.0991, 0.4733, 0.7303], ["O", "8f", 0.1894, 0.1729, 0.8253], ["S", "8f", 0.0679, 0.3274, 0.4497], ["S", "8f", 0.1891, 0.0221, 0.5647], ["S", "8f", 0.2214, 0.1636, 0.3168]], "relaxed_in": "r²SCAN+rVV10", "before_relaxation": {"source": "a measured one from the Crystallography Open Database", "space_group": "C2/c", "cell": {"a": 14.901, "b": 9.328, "c": 14.134, "beta": 114.92}, "sites": [["Na", "4c", 0.25, 0.25, 0], ["Na", "4e", 0, 0.1875, 0.25], ["Sr", "4e", 0, 0.7464, 0.25], ["H", "8f", 0.039, 0.014, 0.907], ["H", "8f", 0.05, 0.305, 0.977], ["H", "8f", 0.055, 0.027, 0.627], ["H", "8f", 0.096, 0.414, 0.952], ["H", "8f", 0.127, 0.458, 0.697], ["H", "8f", 0.138, 0.5, 0.292], ["H", "8f", 0.198, 0.075, 0.83], ["H", "8f", 0.218, 0.217, 0.786], ["P", "8f", 0.2041, 0.2365, 0.545], ["O", "8f", 0.0086, 0.0313, 0.6436], ["O", "8f", 0.0875, 0.3335, 0.9466], ["O", "8f", 0.0979, 0.47, 0.7305], ["O", "8f", 0.187, 0.1707, 0.8244], ["S", "8f", 0.0729, 0.3283, 0.456], ["S", "8f", 0.1899, 0.024, 0.5643], ["S", "8f", 0.2185, 0.1674, 0.3157]]}}, "values": {"formation_energy_eV_per_atom": -1.111, "energy_above_hull_meV_per_atom": 15, "cohesive_energy_eV_per_atom": 3.68, "band_gap_eV": 3.73, "gap_is_direct": true, "least_direct_gap_eV": 3.73, "density_g_per_cm3": 2.04, "volume_Å3_per_atom": 12.39, "magnetic_order": "none", "dimensions_of_bonding": 2, "is_polar": false, "nearest_neighbours_Å": {"H–O": 0.98, "P–S": 2.01, "Na–O": 2.32, "Sr–O": 2.57}, "neighbours": {"Na1": "4 O (2 at 2.32 and 2 at 2.35 Å) and 2 S at 2.95 Å [NaO₄S₂ octahedron, angles 83 to 97°]", "Na2": "2 O at 2.48 Å (77° apart) and 4 S (2 at 2.91 and 2 at 2.97 Å)", "Sr": "8 O at 2.57 to 2.63 Å [SrO₈ square antiprism]", "H1, H2, H4, H7 and H8": "1 O at 0.98 to 0.99 Å, facing 1 S at 2.16 to 2.23 Å (O–H···S 163 to 177°)", "H3, H5 and H6": "1 O at 0.98 Å, facing 1 S at 2.31 to 2.36 Å (O–H···S 152 to 175°)", "P": "3 S (1 at 2.01 and 2 at 2.03 Å) and 1 P at 2.26 Å", "O1, O2 and O4": "2 H at 0.98 to 0.99 Å (102 to 105° apart), 1 Na at 2.32 to 2.48 Å and 1 Sr at 2.60 to 2.63 Å", "O3": "2 H at 0.98 Å (102° apart) and 1 Sr at 2.57 Å", "S1, S2 and S3": "1 P at 2.01 to 2.03 Å and 1 Na at 2.91 to 2.97 Å"}, "shortest_distances_of_other_pairs_Å": {"Na–Sr": 3.86}, "lowest_mixture_of_other_formulas": [{"formula": "H2S", "space_group": "Pbcm", "share_of_atoms": 0.514, "formation_energy_eV_per_atom": -0.175, "structure_is_from": "the Materials Project"}, {"formula": "Na2HPO4", "space_group": "P2_1/c", "share_of_atoms": 0.229, "formation_energy_eV_per_atom": -2.206, "structure_is_from": "the Materials Project"}, {"formula": "SrHPO4", "space_group": "Pbca", "share_of_atoms": 0.2, "formation_energy_eV_per_atom": -2.655, "structure_is_from": "the Materials Project"}, {"formula": "H2", "space_group": "I4/mmm", "share_of_atoms": 0.057, "formation_energy_eV_per_atom": -0.004, "structure_is_from": "the Materials Project"}], "energy_above_that_mixture_meV_per_atom": 15}, "measured": ["Measured at 223 K: a = 14.901 Å, b = 9.328 Å, c = 14.134 Å and β = 114.92° (Ehrhardt and Gjikaj, Acta Crystallographica E, 2010; COD 2227106). The relaxed volume is 2.6% smaller. In the measured cell, the relaxed fractional coordinates put every atom but H within 0.09 Å of its measured place, and every H within 0.28 Å. A measured place of H is often rough, above all where it was found with X-rays, which hardly see H and put it too near the atom that it is bonded to.", "Measured: volume 12.73 Å³/atom (223 K, diffraction)."], "notes_on_the_results": {"notes": ["DFT reaches this structure both by itself and after a learned potential has taken the relaxation's first steps. No distortion of lower symmetry was looked for, except any that an order of spins or orbitals brings, so the crystal may be unstable against one.", "Through its 4 O and 2 S, Na1 shares edges with 2 Sr, and corners with 2 P. Through its 2 O and 4 S, Na2 shares an edge with 1 Sr, and corners with 4 P. Through its 8 O, Sr shares edges with 3 Na. Through its 3 S, P shares corners with 3 Na.", "The strongest bonds, judged by their lengths, form layers, and the shortest contact between those is H–S at 2.23 Å. Between atoms other than H it is O–S at 3.18 Å.", "The formation energy is relative to bcc Na, fcc Sr (ferromagnetic in r²SCAN+rVV10, unlike the real metal; the moments lower that metal by about 8 meV per Sr atom), H₂ molecules, black P (measured enthalpies usually start from red P or else from white P, which lies higher), O₂ molecules and orthorhombic S₈.", "The relaxed crystal is itself among the listed phases, one from the Materials Project, and the Materials Project or the COD lists a sample in its space group.", "No moments survive from a start with parallel spins.", "The band gap is direct, at the zone-boundary point k = (1, 0, 0). Here k is in the reciprocal axes of the conventional cell."]}, "run_times": {"relaxation_and_ground_state": ["The learned potential PET-MAD, first guess at the structure, which DFT may not use (70 atoms): 36 s on 4 vCPUs (AMD EPYC).", "r²SCAN+rVV10 single point, 2 runs (70 atoms, 15 k-points, spin-polarised): 18 to 24 s each on 16 vCPUs (AMD EPYC).", "r²SCAN+rVV10 relaxation, 4 runs (70 atoms): from 26 s (9 k-points, 8 steps) to 33 s (15 k-points, 10 steps) on 16 vCPUs (AMD EPYC), summing to 2.0 min.", "r²SCAN+rVV10 single point with band energies, 3 runs (70 atoms, 15 k-points): from 30 s (bands at 33 k-points) to 48 s (bands at 59 k-points) on 16 vCPUs (AMD EPYC), summing to 1.8 min.", "Together these used 74 vCPU-minutes."]}}